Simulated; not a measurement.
{"formula": "Sc4Ge2O", "space_group": "I4/mmm", "property": "phonon spectrum", "method": {"name": "harmonic phonons by finite displacements in r²SCAN", "program": "The DFT code for the forces and phonopy 4.13 for the interpolation, with our own scripts for the force constants and sums", "known_error": "In our tests on crystals that r²SCAN makes magnetic metals, the highest optical frequency at Γ, without any longitudinal shift, was typically 4% from the measured one and at worst 19% (12 crystals), but it gave a stable ferromagnet (hcp Co) a large imaginary mode in two programs."}, "notes": ["The force constants are from frozen waves at 4 distinct wavevectors, on a superlattice that is at least 8 Å across.", "The electrons are smeared by 0.15 eV, which weakens any anomaly that comes from the Fermi surface.", "On a superlattice under 10 Å across the displacements may be off by 5% or more, since it has few of the long waves on which they rest.", "The sums over the modes are given whether or not the crystal survives to each temperature, and leave out anharmonicity, thermal expansion, the electrons' part and the spins' part.", "The k-points can move a metal's low modes far: in our tests a denser mesh raised one by half in one metal, and made a large imaginary one real in another.", "The spectrum is that of this magnetic state, and weak moments that the real metal lacks could hide an instability.", "An instability that the Fermi surface causes between the calculated wavevectors could be missed, as could a weak one to a uniform strain.", "The Debye temperature is that of a Debye spectrum with the same mean frequency, and can lie far from the usual one, which rests on the sound waves.", "The dispersion's lines are in the reciprocal axes of the conventional cell, and run from Γ up to the wave that doubles the primitive cell. A point with * is interpolated, which is least sure for the lowest branches, and can make a real mode imaginary. On a superlattice under 10 Å across, a low mode with * can be off by half or more, as one was in our test of HfVGe.", "Wavevectors q are in the reciprocal axes of the conventional cell.", "The remaining notes are on the crystal's structure and ground state.", "r²SCAN can give a metal moments that are too large, or that the real one lacks, and can choose the wrong order."], "structure": {"cell": {"a": 4.156, "c": 14.692}, "sites": [["Sc", "4c", 0, 0.5, 0], ["Sc", "4e", 0, 0, 0.1728], ["Ge", "4e", 0, 0, 0.3618], ["O", "2a", 0, 0, 0]], "relaxed_in": "r²SCAN", "starting_structure": "a calculated one from the Alexandria database"}, "values": {"has_imaginary_modes": false, "highest_frequency_cm-1": 582, "optical_frequencies_at_gamma_cm-1": [111, 111, 151, 151, 156, 159, 159, 167, 169, 169, 174, 211, 218, 274, 290, 290, 580, 580], "frequencies_at_zone_boundary_cm-1": {"q = (1/2, 1/2, 0)": [49, 105, 116, 121, 122, 137, 140, 144, 146, 161, 163, 176, 197, 199, 213, 217, 283, 290, 439, 553, 556], "q = (0, 0, 1)": [55, 55, 95, 95, 100, 130, 154, 154, 158, 158, 169, 169, 169, 170, 208, 218, 265, 289, 289, 582, 582], "q = (1/2, 0, 1/2)": [72, 96, 120, 120, 127, 129, 136, 138, 141, 161, 174, 198, 207, 209, 210, 217, 217, 243, 359, 552, 566]}, "dispersion_cm-1": {"(ζ, 0, 0)": {"ζ = 0": [0, 0, 0, 111, 111, 151, 151, 156, 159, 159, 167, 169, 169, 174, 211, 218, 274, 290, 290, 580, 580], "ζ = 1/4*": [58, 74, 101, 113, 114, 131, 145, 148, 153, 160, 167, 177, 189, 194, 208, 223, 262, 267, 312, 569, 573], "ζ = 1/2*": [68, 98, 120, 120, 129, 130, 135, 136, 143, 162, 173, 198, 205, 207, 210, 217, 220, 243, 359, 552, 566], "ζ = 3/4*": [60, 87, 105, 106, 128, 134, 144, 146, 149, 159, 167, 177, 191, 202, 203, 219, 252, 266, 310, 570, 574], "ζ = 1": [55, 55, 95, 95, 100, 130, 154, 154, 158, 158, 169, 169, 169, 170, 208, 218, 265, 289, 289, 582, 582]}, "(ζ, ζ, 0)": {"ζ = 0": [0, 0, 0, 111, 111, 151, 151, 156, 159, 159, 167, 169, 169, 174, 211, 218, 274, 290, 290, 580, 580], "ζ = 1/8*": [43, 55, 86, 109, 110, 138, 146, 153, 156, 163, 168, 170, 180, 188, 210, 224, 267, 277, 299, 574, 577], "ζ = 1/4*": [82, 95, 104, 108, 129, 136, 142, 142, 143, 157, 164, 177, 189, 204, 210, 250, 252, 264, 342, 562, 570], "ζ = 3/8*": [87, 106, 109, 118, 121, 122, 139, 144, 147, 158, 161, 179, 195, 199, 214, 229, 275, 279, 407, 554, 562], "ζ = 1/2": [49, 105, 116, 121, 122, 137, 140, 144, 146, 161, 163, 176, 197, 199, 213, 217, 283, 290, 439, 553, 556]}, "(0, 0, ζ)": {"ζ = 0": [0, 0, 0, 111, 111, 151, 151, 156, 159, 159, 167, 169, 169, 174, 211, 218, 274, 290, 290, 580, 580], "ζ = 1/4*": [18, 18, 33, 109, 109, 148, 151, 151, 159, 159, 169, 169, 173, 176, 206, 220, 273, 290, 290, 581, 581], "ζ = 1/2*": [35, 35, 64, 104, 104, 138, 152, 152, 159, 159, 169, 169, 172, 186, 198, 221, 270, 289, 289, 581, 581], "ζ = 3/4*": [49, 49, 89, 99, 99, 132, 153, 153, 158, 158, 169, 169, 170, 178, 203, 220, 266, 289, 289, 582, 582], "ζ = 1": [55, 55, 95, 95, 100, 130, 154, 154, 158, 158, 169, 169, 169, 170, 208, 218, 265, 289, 289, 582, 582]}}, "density_of_states": {"bin_width_cm-1": 40, "percent_of_modes": [0, 4, 16, 27, 17, 12, 9, 2, 2, 1, 1, 0, 0, 3, 6]}, "mean_frequency_cm-1": 210, "mean_frequency_by_element_cm-1": {"Sc": 193, "Ge": 148, "O": 403}, "debye_temperature_of_the_mean_frequency_K": 403, "widest_gap_cm-1": 113, "branch_groups": [{"branches": 19, "range_cm-1": [0, 439], "kinetic_energy_percent": {"Sc": 62, "Ge": 32}}, {"branches": 2, "range_cm-1": [552, 582], "kinetic_energy_percent": {"O": 85, "Sc": 15}}], "zero_point_energy_meV_per_atom": 39.0, "vibrational_free_energy_meV_per_atom": {"50 K": 39, "100 K": 36, "200 K": 20, "298 K": -6, "600 K": -128, "1000 K": -347}, "vibrational_entropy_J_per_K_mol_atoms": {"50 K": 2.2, "100 K": 9.0, "200 K": 21.2, "298 K": 29.7, "600 K": 46.2, "1000 K": 58.7}, "isochoric_heat_capacity_J_per_K_mol_atoms": {"50 K": 5.7, "100 K": 14.1, "200 K": 20.3, "298 K": 22.5, "600 K": 24.2, "1000 K": 24.7}, "isochoric_specific_heat_at_298_K_J_per_g_K": 0.461, "mean_on_site_force_constant_N_per_m": {"Sc": 122, "Ge": 101, "O": 188}, "rms_displacement_along_one_axis_at_298_K_Å": {"Sc": 0.09, "Ge": 0.081, "O": 0.111}, "rms_displacement_along_one_axis_at_0_K_Å": {"Sc": 0.049, "Ge": 0.042, "O": 0.063}, "rms_displacement_by_axis_at_298_K_Å": {"Sc": {"c": 0.087, "perpendicular to c": 0.092}, "Ge": {"c": 0.077, "perpendicular to c": 0.083}, "O": {"c": 0.169, "perpendicular to c": 0.064}}}, "ground_state": {"method": "r²SCAN", "program": "dft", "energy_above_hull_meV_per_atom": 99, "magnetic_order": "ferromagnetic"}, "notes_on_the_results": {"notes": ["The zone's boundary is listed only where a wave doubles the cell. The softest mode there has 100% of its kinetic energy on Sc, and moves the atoms mostly perpendicular to c. Sc moves furthest.", "The forces are those of its calculated ferromagnetic order at 0 K."]}, "run_times": {"this_property": ["r²SCAN single point (7 atoms, 800 k-points, spin-polarised): 73 s on 4 vCPUs (Intel Xeon).", "r²SCAN single point, 24 runs (spin-polarised): from 2.0 min (7 atoms, 800 k-points) to 7.1 min (14 atoms, 400 k-points) on 16 vCPUs, summing to 1.7 h.", "phonopy, phonon spectrum and thermal properties from given force constants (7 atoms): 2 s on 4 vCPUs (AMD EPYC).", "phonopy, phonon density of states from given force constants (7 atoms): 2 s on 4 vCPUs (AMD EPYC).", "phonopy, phonon dispersion from given force constants (7 atoms): 2 s on 4 vCPUs (AMD EPYC).", "Together these used 28 vCPU-hours."]}}